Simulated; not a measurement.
{"step": "PH2* → PH* + H*", "face": "Cu(111)", "about": "Part of a network of reactions for the thermal atomic layer deposition of Cu on itself. The slab was cut from the crystal at rev-vdW-DF2's lattice (a = 3.608 Å), and is 6.2 Å thick, with its lowest 50% of atoms held. In rev-vdW-DF2's tests of this slab with Cl, CO and an adatom, a finer k-mesh than the energies' moved an energy of adsorption by up to 0.02 eV (1.4%), a wider cell (where the site was the same) by 0.03 eV (2.2%), and more held layers by 0.04 eV (3.0%), where the percentages are of those energies' mean size.", "method": "Plane-wave PAW DFT in our DFT code. rev-vdW-DF2 made the structures and vibrations, from starts that learned potentials proposed, and r²SCAN+rVV10, optB88-vdW and RPBE are single points on those structures. optB88-vdW is close kin to rev-vdW-DF2, so their agreement shows little, and RPBE has no dispersion, so it binds large fragments too weakly. A star marks what is adsorbed. Each fragment is alone in its cell on a clean face, where a film that grows is crowded and rough. Energies are electronic, with no zero-point energy unless they say so. The slab is Cu64, with its lowest 32 atoms held, in a cell of 0.90 nm² by 22.5 Å, with a dipole correction. Its k-mesh is 2×2 shifted for structures and 4×4 shifted for energies, which are extrapolated from a Gaussian smearing of 0.2 eV. Each energy had a search for lower electronic states. rev-vdW-DF2's also tested for a magnet, and the other methods have spin only where it found one. Wavenumbers are with the slab held still, so by the reduced mass the stretch of a bond to one of its atoms is too low, by up to about half where that atom is much the lighter. Reactants and products are each at their lowest found, and apart, from runs that aren't among those timed here. Atoms count as bonded within 1.22 times the sum of their covalent radii plus 0.1 Å, and hollows of different stacking aren't told apart.", "search": "The learned potential PET-MAD began 18 scans and 40 guesses with the bonds half made, and refined the lowest, which it also tried at 24 other places. Another learned potential climbed from 32 copies of the lowest tops. DFT tried 3 of the lowest paths, and a lower one may exist. Moves between sites and conformers are taken to be faster than the step. One calculator jumped between all these structures, which is the likely cause of any warning on its trajectory's energy.", "known_errors": ["Against 15 barriers of small molecules on Ru, Rh, Ir and NiAl, derived from measurements (three are those of functionals that match molecular beams, one of them RPBE), the mean absolute error was 0.41 eV (46% of the mean size) in rev-vdW-DF2, 0.50 (55%) in r²SCAN+rVV10, 0.35 (39%) in optB88-vdW and 0.16 (18%) in RPBE. On average rev-vdW-DF2 put the 7 from the gas 0.56 eV (77%) too low, the 5 splittings on the surface 0.29 eV (31%) too low and the 3 recombinations 0.28 eV (22%) too high. In rev-vdW-DF2, 29 differences between them of over 0.2 eV (0.87 on average) were 58% off, and 86% had the right sign. So rev-vdW-DF2 missed our pass mark (0.2 eV and 25%, with differences under 50% off and 85% right in sign). RPBE met it. Trends between faces are barely tested. No measured case had a halogen, a precursor or a large ligand, or was on Mo or a silicide.", "A random 162 steps were searched again on PET-MAD alone, about three times as hard and from another seed. In rev-vdW-DF2 its top was over 0.1 eV lower (about 14% of a typical barrier) in 24, and that much higher in 11. Only 10 of the lower ones were converged saddles that lead to the products, and those were at most 0.5 eV lower.", "As a test of the program alone, VASP made r²SCAN+rVV10 single points on the same structures for 1099 steps of smaller fragments without spin. Its barriers differed from our DFT code's by a mean 0.004 eV (0.6% of their mean size), and by at most 0.03."], "outcome": "The top is a saddle that was converged on DFT's forces, with a negative curvature along its mode. DFT relaxations from its two sides gave the structures before and after it. Those could stop at 0.05 eV/Å, so either may be a shelf and no true minimum.", "top_above_the_reactants_eV": {"rev-vdW-DF2": 0.54, "r²SCAN+rVV10": 0.52, "optB88-vdW": 0.62, "RPBE": 0.64, "range": "0.12 eV, 21% of their mean size (0.10 eV without RPBE)"}, "reaction_energy_eV": {"rev-vdW-DF2": -0.08, "r²SCAN+rVV10": -0.24, "optB88-vdW": -0.01, "RPBE": 0.02, "range": "0.26 eV, of values near zero (0.23 eV without RPBE)", "signs": "too near zero to tell"}, "rates": {"about": "By transition-state theory, at kT/h over the highest in free energy of the top and the two sides, with no tunnelling, diffusion or count of equivalent paths. Where two fragments meet, a constant is per site, and is to be multiplied by both coverages. The adsorbate's atoms vibrate harmonically on a rigid slab, with imaginary modes and those under 50 cm⁻¹ raised to that, which understates the entropy of what is loosely bound.", "°C": [200, 300, 400], "forward": {"rev-vdW-DF2_zero_point_change_to_the_top_eV": -0.12, "rev-vdW-DF2_prefactor_over_the_top_at_300_°C_per_s": "3.6e+12", "log10_rate_constant_per_s": {"rev-vdW-DF2": [8.0, 8.8, 9.4], "r²SCAN+rVV10": [8.2, 9.0, 9.6], "optB88-vdW": [7.1, 8.1, 8.8], "RPBE": [7.0, 8.0, 8.7], "range": [1.2, 1.0, 0.9], "range_without_RPBE": [1.1, 0.9, 0.8]}}, "backward": {"rev-vdW-DF2_zero_point_change_to_the_top_eV": -0.05, "rev-vdW-DF2_prefactor_over_the_top_at_300_°C_per_s": "1.3e+13", "log10_rate_constant_per_s": {"rev-vdW-DF2": [7.1, 8.2, 9.0], "r²SCAN+rVV10": [5.6, 7.0, 7.9], "optB88-vdW": [6.9, 8.0, 8.8], "RPBE": [7.1, 8.2, 9.0], "range": [1.5, 1.2, 1.1], "range_without_RPBE": [1.5, 1.2, 1.1]}}}, "in_rev-vdW-DF2": {"apart": {"PH2*": "P to 2 Cu", "H*": "H to 3 Cu", "PH*": "P to 3 Cu"}, "along_the_path": {"before": {"eV_against_the_top_on_the_structures_mesh": -0.43, "parting_P1–H3_Å": 1.45, "bonded": "P to 3 Cu"}, "top": {"eV_against_the_top_on_the_structures_mesh": 0.0, "parting_P1–H3_Å": 2.0, "bonded": "P to 3 Cu; H to 1 Cu"}, "after": {"eV_against_the_top_on_the_structures_mesh": -0.36, "parting_P1–H3_Å": 3.04, "bonded": "P to 3 Cu; H to 3 Cu"}}, "at_the_top": {"bonds_to_the_slab_Å": {"P1–Cu(s)": [2.29, 2.32, 2.46], "H3–Cu(s)": [1.63]}, "own_bonds_Å": {"P1–H2": 1.48}, "bader_charge_e": -0.3, "bader_charges_e": {"P1": 0.2, "H2": -0.35, "H3": -0.15}, "work_function_eV": {"clean": 5.02, "with_it": 4.96}, "d_band_centre_of_the_bonded_atoms_when_clean_eV": -2.44, "largest_move_of_a_slab_atom_Å": 0.08, "wavenumbers_cm-1": "730i 132 161 266 410 582 681 1315 1915", "structure_Å": "P1 0.00 0.00 1.83; H2 1.24 -0.81 1.88; H3 -0.73 -1.77 1.24; Cu(s) -1.22 -0.80 0.03; Cu(s) 1.47 -0.76 0.01; Cu(s) 0.13 1.45 0.07"}}, "run_times": ["a search for a fragment's poses with the learned potential PET-MAD (67 atoms): 103 s on 16 vCPUs (Intel Xeon).", "a search for a step's saddles with the learned potential PET-MAD (67 atoms): 945 s on 16 vCPUs (Intel Xeon).", "rev-vdW-DF2 search for a saddle and its ends in our DFT code, with the learned potential PET-MAD choosing the steps (67 atoms): 457 s on 16 vCPUs (AMD EPYC).", "rev-vdW-DF2 relaxation of a slab in our DFT code (64 atoms): 33 s on 16 vCPUs (AMD EPYC).", "rev-vdW-DF2 single point on a slab in our DFT code, with a search for lower electronic states, 3 runs (64 to 67 atoms): 61 to 358 s each on 16 vCPUs (AMD EPYC, Intel Xeon).", "r²SCAN+rVV10 single point on a slab in our DFT code, with a search for lower electronic states, 2 runs (64 to 67 atoms): 156 to 242 s each on 16 vCPUs (AMD EPYC).", "optB88-vdW single point on a slab in our DFT code, with a search for lower electronic states, 2 runs (64 to 67 atoms): 51 to 66 s each on 16 vCPUs (AMD EPYC).", "RPBE single point on a slab in our DFT code, with a search for lower electronic states, 2 runs (64 to 67 atoms): 42 to 142 s each on 16 vCPUs (AMD EPYC, Intel Xeon).", "searches for saddles and their ends with a learned potential, and not DFT (67 atoms): 19 s on one shared H100.", "rev-vdW-DF2 force constants of an adsorbate by finite differences in our DFT code (67 atoms): 270 s on 16 vCPUs (AMD EPYC)."]}